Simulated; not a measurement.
{"formula": "SmRu2Ge2", "space_group": "I4/mmm", "property": "electric field gradients and quadrupole couplings", "method": {"name": "r²SCAN", "program": "our DFT code", "known_error": "In our tests on 74 crystals, 83 quadrupole couplings of various elements lay typically 10% from the measured ones, and within 25% four times in five, though small ones can be far off."}, "notes": ["The gradients are for atoms at rest. Vzz is the tensor's principal value of largest size. A coupling is the size of eQVzz/h, for the isotope's tabulated quadrupole moment Q (Stone, IAEA, INDC(NDS)-0833, 2021).", "In our tests on five metals of lanthanides with 4f in the core, each relaxed in both codes, our DFT code's and VASP's gradients at atoms other than the lanthanide and Pt differed by up to a quarter, and small ones and their asymmetries by more.", "Any hyperfine field from the 4f moments of Sm is left out.", "The remaining notes are on the crystal's structure and ground state.", "Sm is calculated as trivalent, with its 4f electrons held in the core, so their moment and levels are left out. Its PAW file is pslibrary's, regenerated with an added f projector that was set by agreement with VASP."], "caution": "Some of these results are doubtful; see the notes after them.", "structure": {"cell": {"a": 4.259, "c": 9.913}, "sites": [["Sm", "2a", 0, 0, 0], ["Ru", "4d", 0, 0.5, 0.25], ["Ge", "4e", 0, 0, 0.3675]], "relaxed_in": "r²SCAN", "starting_structure": "a measured one from the Crystallography Open Database"}, "values": {"sites": {"Sm": {"Vzz_1e21_V_per_m2": null}, "Ru": {"Vzz_1e21_V_per_m2": 4.41, "asymmetry": 0.0, "isotope": "101Ru", "quadrupole_coupling_size_MHz": 49.1, "highest_NQR_line_MHz": 14.7}, "Ge": {"Vzz_1e21_V_per_m2": 7.6, "asymmetry": 0.0, "Vzz_axis": "along c (towards a neighbouring Ge)", "isotope": "73Ge", "quadrupole_coupling_size_MHz": 36.0, "highest_NQR_line_MHz": 6.0}}}, "ground_state": {"method": "r²SCAN", "program": "our DFT code", "energy_above_hull_meV_per_atom": 0, "magnetic_order_without_4f_moments": "none"}, "notes_on_the_results": {"notes": ["In 10²¹ V/m², Vzz comes out as −17.9 (asymmetry 0.00) at Sm. That isn't given as a value, since the 4f electrons are frozen as a round shell, which leaves out their own gradient.", "By Löwdin's projections, Ge's p orbital along the axis of Vzz holds 0.91 electrons, and the two across it 1.00 each on average. These counts move charge from anions to cations, so they compare only between sites with like neighbours, and to about 0.03 electron. In our tests an imbalance of under 0.2 electron followed the gradient poorly.", "At Ru, a coarser mesh of k-points may change the gradient by up to a quarter, or by 0.04 × 10²¹ V/m² where it is small."]}, "run_times": {"this_property": ["Our DFT code, r²SCAN single point with electric field gradients, 2 runs (5 atoms): 13 s (2,025 k-points) and 34 s (4,500 k-points) on 4 vCPUs (AMD EPYC).", "Our DFT code, r²SCAN single point (5 atoms, 972 k-points): 9 s on 4 vCPUs (AMD EPYC).", "Together these used 3.7 vCPU-minutes."]}}